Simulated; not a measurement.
{"formula": "TiTaFe2", "space_group": "P4/mmm", "property": "orbital make-up of the electronic states", "method": {"name": "r²SCAN, with Löwdin's projections of the states", "program": "our DFT code", "known_error": "In our tests on 61 crystals, our DFT code and VASP agreed within 0.05 eV on a centre and 1 point on a share nine times in ten, but another choice of orbitals often changes a share by 10 to 60% of itself, and typically moves a centre by 0.1 eV, or by 0.3 for an early metal's d and 0.7 for a metal's p."}, "notes": ["Our DFT code projects the states on free atoms' orbitals, made orthogonal by Löwdin's method, and our own script averages over energy, so counts and shares are approximate.", "A shell's centre is the mean energy of the middle 80% of its filled states, over all its element's atoms, and its marks are the means around their 10% and 90% points. Its count includes its share of the bonds, so a formally empty shell has one too.", "Energies are from the Fermi level, and states are counted down to −12 eV, or −17 for Ti 3d and Ta 5d. A shell may have gaps between its marks, so its centre is a mean and needn't be a level. Weight in a distant band can pull a mark far out, and the centre too.", "Densities of states are of both spins, and are converged to about 5%, except beside narrow peaks and in dips. Those at the Fermi level are averaged over about 0.1 eV, so beside a steep edge they take in its tail.", "The rest of the states lies in shells that aren't named, such as most elements' outer s, or in no orbital, as between the atoms. Most metals' empty p shells aren't projected on, so their neighbours' counts and shares take in part of that weight.", "These states are calculated without spin–orbit coupling, which would split Ta 5d.", "The remaining notes are on the crystal's structure and ground state.", "r²SCAN puts the magnetic metals Cr, Fe and Co too low in energy beside many of their compounds, so one that has been made can seem unstable, most of all where that element is among its competing phases.", "r²SCAN can give a metal moments that are too large, or that the real one lacks, and can choose the wrong order."], "caution": "The crystal's structure or ground state is in some doubt; see the notes after the results.", "structure": {"cell": {"a": 3.021, "c": 6.039}, "sites": [["Ti", "1a", 0, 0, 0], ["Ta", "1b", 0, 0, 0.5], ["Fe", "2h", 0.5, 0.5, 0.2483]], "relaxed_in": "r²SCAN", "starting_structure": "a calculated one from the Alexandria database"}, "values": {"filled_shells": {"Ti 3d": {"electrons_per_atom": 2.9, "centre_eV": -2.08, "lower_mark_eV": -3.9, "upper_mark_eV": -0.7}, "Ta 5d": {"electrons_per_atom": 4.1, "centre_eV": -2.91, "lower_mark_eV": -4.6, "upper_mark_eV": -1.0}, "Fe 3d": {"electrons_per_atom": 6.9, "centre_eV": -2.03, "lower_mark_eV": -3.6, "upper_mark_eV": -0.7}}, "states_at_the_fermi_level_per_eV_per_atom": 0.53, "mean_states_per_eV_per_atom_in_ranges_from_the_fermi_level": {"−1.5 to 0 eV": 1.08, "−0.3 to 0 eV": 0.71, "0 to 0.3 eV": 0.56, "0 to 1.5 eV": 0.8}, "shares_at_the_fermi_level_percent": {"Fe 3d": 40, "Ta 5d": 22, "Ti 3d": 18, "the rest": 19}, "states_at_the_fermi_level_per_eV_per_atom_of_its_element": {"Ti 3d": 0.39, "Ta 5d": 0.47, "Fe 3d": 0.43}}, "ground_state": {"method": "r²SCAN", "program": "our DFT code", "energy_above_hull_meV_per_atom": 35, "magnetic_order": "ferrimagnetic"}, "notes_on_the_results": {"notes": ["Within 1.5 eV of the Fermi level the density of states, per eV and atom and averaged over about 0.1 eV, is highest (1.78) at the lower end of that range. Within 1.5 eV of the Fermi level it is lowest (0.53) at the Fermi level.", "The remaining notes are on the crystal's structure and ground state.", "Another structure of this formula, one from the Materials Project in space group Fm-3m, lies 6 meV per atom below the crystal."]}, "run_times": {"this_property": ["Our DFT code, r²SCAN single point with density of states (4 atoms, 864 k-points, 5,324-point k-mesh for the density of states, spin-polarised): 61 s on 4 vCPUs (Intel Xeon)."]}}